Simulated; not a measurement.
{"formula": "SrLaCu3", "space_group": "Cmcm", "property": "orbital make-up of the electronic states", "method": {"name": "r²SCAN, with Löwdin's projections of the states", "program": "our DFT code", "known_error": "In our tests on 61 crystals, our DFT code and VASP agreed within 0.05 eV on a centre and 1 point on a share nine times in ten, but another choice of orbitals often changes a share by 10 to 60% of itself, and typically moves a centre by 0.1 eV, or by 0.3 for an early metal's d and 0.7 for a metal's p."}, "notes": ["Our DFT code projects the states on free atoms' orbitals, made orthogonal by Löwdin's method, and our own script averages over energy, so counts and shares are approximate.", "A shell's centre is the mean energy of the middle 80% of its filled states, over all its element's atoms, and its marks are the means around their 10% and 90% points. Its count includes its share of the bonds, so a formally empty shell has one too.", "Energies are from the Fermi level, and states are counted down to −12 eV, or −17 for La 5d. A shell may have gaps between its marks, so its centre is a mean and needn't be a level. Weight in a distant band can pull a mark far out, and the centre too.", "Densities of states are of both spins, and are converged to about 5%, except beside narrow peaks and in dips. Those at the Fermi level are averaged over about 0.1 eV, so beside a steep edge they take in its tail.", "The rest of the states lies in shells that aren't named, such as most elements' outer s, or in no orbital, as between the atoms. Most metals' empty p shells aren't projected on, so their neighbours' counts and shares take in part of that weight.", "The empty d shell of Sr is projected on for the shares, and not for the counts.", "The d shells of Sr and La are wide enough to take in part of the neighbours' states, so their weight in the filled states and at the Fermi level can be too high.", "The f shell of La is empty in the free atom, so its count is mixed in from other states, and its weight in the filled states and at the Fermi level depends much on the projection."], "values": {"filled_shells": {"La 5d": {"electrons_per_atom": 2.4, "centre_eV": -2.27, "lower_mark_eV": -4.6, "upper_mark_eV": -0.2}, "La 4f": {"electrons_per_atom": 0.2, "centre_eV": -1.96, "lower_mark_eV": -3.8, "upper_mark_eV": -0.2}, "Cu 3d": {"electrons_per_atom": 9.8, "centre_eV": -3.13, "lower_mark_eV": -3.8, "upper_mark_eV": -2.4}}, "states_at_the_fermi_level_per_eV_per_atom": 0.68, "mean_states_per_eV_per_atom_in_ranges_from_the_fermi_level": {"−1.5 to 0 eV": 0.46, "−0.3 to 0 eV": 0.61, "0 to 0.3 eV": 0.68, "0 to 1.5 eV": 0.95}, "shares_at_the_fermi_level_percent": {"La 5d": 36, "Sr 4d": 22, "Cu 3d": 6, "La 4f": 4, "the rest": 32}, "states_at_the_fermi_level_per_eV_per_atom_of_its_element": {"Sr 4d": 0.74, "La 5d": 1.23, "La 4f": 0.12, "Cu 3d": 0.068}}, "structure": {"cell": {"a": 4.023, "b": 28.076, "c": 4.288}, "sites": [["Sr", "4c", 0, 0.1948, 0.25], ["La", "4c", 0, 0.935, 0.25], ["Cu", "4c", 0, 0.349, 0.25], ["Cu", "4c", 0, 0.5216, 0.25], ["Cu", "4c", 0, 0.6089, 0.25]], "relaxed_in": "r²SCAN", "starting_structure": "a calculated one from the Alexandria database"}, "ground_state": {"method": "r²SCAN", "program": "our DFT code", "energy_above_hull_meV_per_atom": 34, "magnetic_order": "none"}, "notes_on_the_results": {"notes": ["Within 1.5 eV of the Fermi level the density of states, per eV and atom and averaged over about 0.1 eV, is highest (1.31) at +0.80 eV. Within 1.5 eV of the Fermi level it is lowest (0.35) at −0.90 eV."]}, "run_times": {"this_property": ["Our DFT code, r²SCAN single point with density of states, 2 runs (10 atoms, 648 k-points, 4,335-point k-mesh for the density of states): 90 s to 1.7 min each on 16 vCPUs (AMD EPYC).", "Of these, the runs added for the analysis of the shells (methods run: r²SCAN) used 27 vCPU-minutes.", "Of these, the runs added for the analysis of the Fermi level (methods run: r²SCAN) used 24 vCPU-minutes.", "A calculation may also rest on runs that weren't added for it."]}}